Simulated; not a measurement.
{"material": "amorphous Al₀.₅Y₀.₅O₀.₉₁N₀.₃₉ on GaN", "family": "amorphous insulators on GaN and silicon carbide", "design": {"channel": "GaN", "host": "Al", "guest": "Y", "share": 0.5, "nitrogen": 0.3}, "what": "one cell of amorphous Al₀.₅Y₀.₅O₀.₉₁N₀.₃₉", "formula": "Al25Y25N20O45", "method": "Quenched from the melt with the learned potential PET-MAD, which also gave the vibrations, and relaxed with its cell in r²SCAN (our DFT code). The gap with vibrations is from one snapshot, so its difference from the gap at rest is noisy. A gap is at Γ. It passes over one filled level for every 20 anions, and up to as many empty ones that are spread over fewer than ten atoms. The optical permittivity is from r²SCAN in VASP.", "check_against_measurements": {"summary": "Barriers for holes were compared with 18 photoemission values from three groups, mostly of simple oxides on GaN. A change of insulator within one group's values was 0.63 eV off, against 1.03 eV for predicting no change, but among the metal oxides alone it was hardly better than predicting no change. Barriers for electrons failed the same check (1.6 eV off, no better than no change), and oxynitrides, the interface's own dipole and the other properties are unchecked.", "properties": {"barrier for holes": {"bar": "missed, with an error in a change of 0.63 eV, where 0.5 was allowed and predicting no change gives 1.03", "least_change_taken_as_resolved": "0.65 eV"}}, "failed": {"barrier for electrons": "an error in a change of 1.63 eV, against a bar of 0.50 and 1.60 for predicting no change"}}, "known_limit": "Against 12 measured cases on GaN and SiC, ten of this method's conduction edges were within about 0.8 eV, as often high as low. MgO's was about 3 eV too low, and that of an oxide of Al and Ti 1.5 eV too high. So a change in the barrier for electrons between insulators was no better than predicting none.", "caveats": ["By our own rule, a cell is partly crystallised if its cations' strongest Bragg peak is over half a perfect crystal's. Glassy ones have 0.15 to 0.4 of it, and some lie between.", "The hybrid's gaps of these glasses can miss those of real films by about 2 eV either way. Silica's is 9.9 eV against a measured 8.9 (Afanas'ev and Stesmans, 2000), and MgO's barriers on GaN are 2.3 eV for holes and 0.1 for electrons, against a measured 1.2 and 2.8 (Supardan and colleagues, 2019)."], "quench_ps": 13.8, "partly_crystallised": false, "density_g_cm3": 4.085, "optical_permittivity_zz": 3.872, "gap_ev": {"r2scan": 3.03, "hse06": 3.808, "dielectric_dependent_pbe0": 4.597, "dielectric_dependent_pbe0_with_vibrations": 4.358}, "cations": {"Al": {"anions_around": 4.12, "median_bond_angstrom": 1.828}, "Y": {"anions_around": 6.12, "median_bond_angstrom": 2.336}}, "largest_force_left_ev_angstrom": 0.062, "structure_from_learned_potential": {"lattice_angstrom": [[11.671, 0.0, 0.0], [0.0, 11.671, 0.0], [0.0, 0.0, 11.671]], "sites_fractional": [["O", 0.1089, 0.3414, 0.9705], ["O", 0.3224, 0.437, 0.8912], ["O", 0.2834, 0.5194, 0.3984], ["N", 0.9107, 0.6995, 0.9256], ["Al", 0.5732, 0.2398, 0.5306], ["O", 0.2684, 0.2683, 0.3987], ["O", 0.0854, 0.5533, 0.5663], ["Al", 0.0398, 0.9447, 0.1537], ["Y", 0.4439, 0.2903, 0.7898], ["Al", 0.0159, 0.8153, 0.3629], ["N", 0.6571, 0.015, 0.9707], ["Al", 0.6145, 0.0669, 0.8216], ["Y", 0.273, 0.8356, 0.3405], ["Y", 0.0599, 0.8407, 0.8806], ["Al", 0.5052, 0.8416, 0.2593], ["O", 0.7091, 0.1893, 0.5595], ["Al", 0.2864, 0.544, 0.009], ["Y", 0.0352, 0.0903, 0.4338], ["Al", 0.3592, 0.5623, 0.2741], ["Al", 0.8947, 0.8929, 0.5732], ["O", 0.8436, 0.4388, 0.9889], ["N", 0.4957, 0.4864, 0.3], ["O", 0.7695, 0.5947, 0.7461], ["O", 0.3767, 0.9047, 0.9582], ["Al", 0.3671, 0.8999, 0.8068], ["Y", 0.8944, 0.5736, 0.3745], ["O", 0.6724, 0.4455, 0.1217], ["N", 0.7476, 0.8179, 0.5888], ["O", 0.6892, 0.7975, 0.8394], ["N", 0.3856, 0.9367, 0.2157], ["O", 0.0199, 0.8245, 0.5196], ["Al", 0.914, 0.6953, 0.0815], ["O", 0.9179, 0.8572, 0.7253], ["Y", 0.347, 0.1183, 0.5031], ["Y", 0.705, 0.0647, 0.3956], ["O", 0.3533, 0.5212, 0.6505], ["Y", 0.0081, 0.5072, 0.949], ["Y", 0.6218, 0.339, 0.2698], ["N", 0.8768, 0.0337, 0.5155], ["O", 0.2292, 0.9502, 0.7725], ["O", 0.5897, 0.7979, 0.1362], ["N", 0.965, 0.075, 0.0974], ["O", 0.8387, 0.4246, 0.275], ["N", 0.5966, 0.218, 0.8729], ["Al", 0.2109, 0.333, 0.8629], ["Y", 0.8593, 0.1011, 0.9029], ["O", 0.2585, 0.7084, 0.5176], ["Y", 0.5754, 0.6044, 0.1273], ["N", 0.4348, 0.2423, 0.6093], ["N", 0.6238, 0.8692, 0.3697], ["Y", 0.4747, 0.5934, 0.8308], ["Y", 0.4155, 0.1361, 0.2284], ["Al", 0.6234, 0.1595, 0.0256], ["Y", 0.112, 0.194, 0.0854], ["O", 0.8571, 0.5162, 0.5461], ["Y", 0.7579, 0.8427, 0.208], ["O", 0.8625, 0.7738, 0.3654], ["O", 0.151, 0.3443, 0.7244], ["N", 0.0878, 0.9442, 0.3077], ["O", 0.7449, 0.0197, 0.2167], ["Al", 0.9269, 0.3068, 0.3215], ["Al", 0.2954, 0.9555, 0.0794], ["O", 0.7765, 0.6484, 0.1458], ["Al", 0.8241, 0.4924, 0.1325], ["O", 0.1758, 0.6032, 0.9296], ["O", 0.9221, 0.2066, 0.7174], ["N", 0.3949, 0.7609, 0.7269], ["O", 0.0614, 0.2761, 0.2434], ["N", 0.1114, 0.6944, 0.329], ["N", 0.7494, 0.0329, 0.7475], ["O", 0.8234, 0.2012, 0.2967], ["Y", 0.5271, 0.8561, 0.5893], ["O", 0.2767, 0.2007, 0.8481], ["Al", 0.3799, 0.662, 0.5997], ["Al", 0.1078, 0.5727, 0.2239], ["Al", 0.5384, 0.6213, 0.3887], ["Y", 0.1335, 0.1222, 0.7484], ["N", 0.5412, 0.2278, 0.1375], ["O", 0.938, 0.8297, 0.1432], ["Al", 0.7618, 0.6671, 0.8767], ["Y", 0.1846, 0.5591, 0.7351], ["O", 0.1646, 0.0616, 0.5689], ["Al", 0.7224, 0.7708, 0.4436], ["O", 0.4222, 0.606, 0.0123], ["Al", 0.8334, 0.1274, 0.1614], ["O", 0.7723, 0.2088, 0.046], ["O", 0.27, 0.1054, 0.1037], ["O", 0.2494, 0.541, 0.1616], ["Al", 0.1643, 0.6003, 0.448], ["Y", 0.6772, 0.3926, 0.9335], ["O", 0.6381, 0.6014, 0.9423], ["Al", 0.1335, 0.335, 0.37], ["O", 0.0004, 0.5102, 0.7659], ["N", 0.9809, 0.5651, 0.1384], ["Y", 0.9369, 0.6574, 0.6748], ["O", 0.113, 0.7348, 0.733], ["O", 0.0244, 0.0281, 0.8619], ["Y", 0.9852, 0.3743, 0.628], ["O", 0.567, 0.4464, 0.7725], ["Y", 0.5633, 0.8637, 0.9648], ["O", 0.5008, 0.9721, 0.7651], ["O", 0.3614, 0.9221, 0.505], ["O", 0.1533, 0.898, 0.0589], ["Al", 0.8196, 0.1222, 0.6361], ["Y", 0.6719, 0.528, 0.6014], ["Al", 0.7654, 0.8775, 0.7389], ["N", 0.4309, 0.7048, 0.2958], ["N", 0.524, 0.6591, 0.5421], ["O", 0.6959, 0.6244, 0.3974], ["Y", 0.1931, 0.8603, 0.6132], ["O", 0.0813, 0.4778, 0.3431], ["N", 0.0085, 0.2859, 0.4571], ["N", 0.5271, 0.1628, 0.3961], ["O", 0.5916, 0.3883, 0.4981], ["Y", 0.3982, 0.4036, 0.4907]]}, "structure_after_r2scan": {"lattice_angstrom": [[11.589, -0.019, -0.227], [-0.019, 11.712, -0.258], [-0.227, -0.258, 11.682]], "sites_fractional": [["O", 0.1104, 0.3373, 0.9635], ["O", 0.333, 0.4341, 0.8969], ["O", 0.2939, 0.5253, 0.3971], ["N", 0.9107, 0.7139, 0.9291], ["Al", 0.5693, 0.2371, 0.5286], ["O", 0.274, 0.266, 0.3855], ["O", 0.0705, 0.5591, 0.5476], ["Al", 0.0428, 0.937, 0.165], ["Y", 0.4416, 0.2935, 0.7879], ["Al", 0.0159, 0.8093, 0.3564], ["N", 0.6523, 0.0235, 0.9692], ["Al", 0.6092, 0.0737, 0.8233], ["Y", 0.2739, 0.836, 0.3412], ["Y", 0.064, 0.8538, 0.881], ["Al", 0.5061, 0.8427, 0.2631], ["O", 0.7084, 0.1958, 0.5638], ["Al", 0.2901, 0.5443, 0.0066], ["Y", 0.027, 0.0881, 0.4386], ["Al", 0.362, 0.5638, 0.2707], ["Al", 0.9002, 0.8932, 0.5748], ["O", 0.8469, 0.4301, 0.9809], ["N", 0.5017, 0.4933, 0.2862], ["O", 0.7657, 0.5923, 0.752], ["O", 0.378, 0.9079, 0.9618], ["Al", 0.3631, 0.9071, 0.8105], ["Y", 0.9077, 0.5611, 0.3893], ["O", 0.6731, 0.4469, 0.1083], ["N", 0.7663, 0.8028, 0.5979], ["O", 0.6925, 0.8093, 0.8356], ["N", 0.3845, 0.9381, 0.2221], ["O", 0.0232, 0.8285, 0.518], ["Al", 0.9194, 0.6932, 0.0834], ["O", 0.9281, 0.8845, 0.7334], ["Y", 0.3428, 0.1162, 0.504], ["Y", 0.6972, 0.0611, 0.396], ["O", 0.3508, 0.5265, 0.6534], ["Y", 0.0095, 0.4997, 0.9405], ["Y", 0.6318, 0.3517, 0.2641], ["N", 0.8678, 0.0282, 0.5151], ["O", 0.2188, 0.9506, 0.7809], ["O", 0.59, 0.8016, 0.1393], ["N", 0.955, 0.0526, 0.1061], ["O", 0.8431, 0.4216, 0.2669], ["N", 0.597, 0.2276, 0.8796], ["Al", 0.2138, 0.3389, 0.8609], ["Y", 0.8491, 0.0881, 0.9253], ["O", 0.2541, 0.7053, 0.5255], ["Y", 0.5758, 0.6077, 0.1252], ["N", 0.4328, 0.2486, 0.6068], ["N", 0.6287, 0.8629, 0.379], ["Y", 0.4681, 0.5966, 0.8294], ["Y", 0.4112, 0.1416, 0.2361], ["Al", 0.623, 0.1694, 0.031], ["Y", 0.1034, 0.1743, 0.0592], ["O", 0.8492, 0.5056, 0.5493], ["Y", 0.762, 0.8302, 0.2217], ["O", 0.8654, 0.7587, 0.3744], ["O", 0.1541, 0.3589, 0.7213], ["N", 0.094, 0.9424, 0.3188], ["O", 0.7396, 0.006, 0.2216], ["Al", 0.9286, 0.2999, 0.3074], ["Al", 0.2967, 0.9532, 0.0844], ["O", 0.78, 0.6465, 0.1397], ["Al", 0.8295, 0.4902, 0.1255], ["O", 0.1777, 0.593, 0.9202], ["O", 0.9369, 0.2048, 0.6962], ["N", 0.3968, 0.7674, 0.7302], ["O", 0.056, 0.2685, 0.2239], ["N", 0.1161, 0.6911, 0.3255], ["N", 0.7429, 0.0391, 0.7466], ["O", 0.8211, 0.1954, 0.3029], ["Y", 0.5236, 0.8589, 0.5953], ["O", 0.2759, 0.2055, 0.8377], ["Al", 0.3795, 0.6636, 0.6022], ["Al", 0.1106, 0.5685, 0.218], ["Al", 0.539, 0.6239, 0.3879], ["Y", 0.1233, 0.1287, 0.7477], ["N", 0.5466, 0.2212, 0.1535], ["O", 0.9494, 0.8148, 0.175], ["Al", 0.7592, 0.6786, 0.8769], ["Y", 0.177, 0.5638, 0.726], ["O", 0.1619, 0.0618, 0.5721], ["Al", 0.7279, 0.7636, 0.4509], ["O", 0.4214, 0.6157, 0.01], ["Al", 0.828, 0.1115, 0.1721], ["O", 0.7774, 0.2015, 0.0615], ["O", 0.266, 0.1023, 0.1027], ["O", 0.2521, 0.5406, 0.1554], ["Al", 0.1676, 0.5985, 0.4417], ["Y", 0.6776, 0.4066, 0.9168], ["O", 0.6346, 0.618, 0.9389], ["Al", 0.1364, 0.3265, 0.3511], ["O", 0.9955, 0.5139, 0.7567], ["N", 0.9837, 0.5596, 0.1277], ["Y", 0.9271, 0.6611, 0.6783], ["O", 0.1061, 0.7377, 0.7347], ["O", 0.0355, 0.0643, 0.8915], ["Y", 0.983, 0.3716, 0.6181], ["O", 0.5624, 0.4505, 0.7636], ["Y", 0.5663, 0.8669, 0.9678], ["O", 0.4895, 0.9844, 0.7636], ["O", 0.3587, 0.9191, 0.511], ["O", 0.1526, 0.8929, 0.0646], ["Al", 0.8168, 0.1218, 0.6369], ["Y", 0.6671, 0.5264, 0.5998], ["Al", 0.7711, 0.8854, 0.7392], ["N", 0.4313, 0.7083, 0.2972], ["N", 0.5215, 0.6584, 0.5432], ["O", 0.6959, 0.6187, 0.4029], ["Y", 0.19, 0.8613, 0.614], ["O", 0.0931, 0.4725, 0.3318], ["N", 0.0161, 0.2877, 0.4435], ["N", 0.5166, 0.139, 0.408], ["O", 0.5866, 0.3824, 0.4883], ["Y", 0.3961, 0.4042, 0.4927]]}, "run_times": ["r²SCAN and HSE06 on the channel's crystal in our DFT code (4 atoms): 11 s on 16 vCPUs (Intel Xeon).", "melt, quench and vibrations of the glass with PET-MAD, 6 runs (115 atoms): 1,921 to 2,009 s each on 4 vCPUs (AMD EPYC).", "r²SCAN relaxation of the glass in our DFT code, 6 runs (115 atoms): 174 to 1,419 s each on 16 vCPUs (Intel Xeon).", "levels of the glass in our DFT code, once with HSE06 and twice with dielectric-dependent PBE0, 6 runs (115 atoms): 298 to 704 s each on 16 vCPUs (Intel Xeon).", "melt and quench of the insulator on the channel with PET-MAD, 10 runs (296 atoms): 566 to 2,325 s each on 16 vCPUs (AMD EPYC, Intel Xeon).", "r²SCAN relaxation of the stack in our DFT code, 10 runs (386 atoms): 431 to 2,067 s each on 16 vCPUs (Intel Xeon)."]}